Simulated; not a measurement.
{"material": "amorphous Zr₇₆Al₂₄ oxide", "family": "amorphous high-κ oxides", "design": {"base": "Zr", "second": "Al", "second_percent": 24, "third": null, "third_percent": 0, "fourth": null, "fourth_percent": 0, "nitrogen": 0}, "nominal_atomic_percent": {"Al": 8.33, "O": 65.28, "Zr": 26.39}, "method": "One cell of this glass, which learned potentials quenched from the melt and DFT then relaxed. One cell's values scatter about the glass's. Springs kept the hot anions from pairing. So fast a quench leaves more disorder than a real glass has, and the composition may really crystallise or unmix. VASP then calculated the cells in r²SCAN+rVV10 at one k-point, without spin. A cell counts as relaxed if no force is over 0.15 eV/Å. A learned potential proposes how the ions follow a strain or a field, and directions in which it slides are pinned. That can leave one cell's modulus a fifth too high. The moduli are Voigt's averages, an upper bound. Neighbours are counted within 1.32 times the cation's usual distance to its three nearest anions, and their means are over the cations. The mean bond length averages each kind of bond's median. The formation energy is from the elements' crystals and molecules, whose runs had their own cutoff and k-meshes, with no correction. The electrons' responses are plain r²SCAN's. The spectrum is of independent electrons on a finer mesh, with the empty bands raised by HSE06's shift. Tauc's line is fitted where α is 30,000 to 200,000 per cm, and no gap is given where it ends well below the cells' lowest transitions. The index is at 633 nm, from ε∞ in a finite field, with that spectrum's dispersion.", "check_against_measurements": {"summary": "Against measurements on dense films and bulk glasses of oxides and oxynitrides, this method's mean error, and its root-mean-square error in a change, were: density 1% low and 5% (45 cases); Young's modulus 18% low and 21% (29 cases); index 1% high and 3% (34 cases); dielectric constant κ 3% low and 37% (76 cases); Tauc gap 13% low and 23% (31 cases, and 1 with no value). Over amorphous materials of all sorts, they were 1% high and 2% for 50 bond lengths, and 1% high and 13% for 53 coordination numbers. No formation energy or thermal conductivity was compared.", "properties": {"density": {"bar": "met", "least_change_taken_as_resolved": "12%"}, "Young's modulus": {"bar": "missed, with an error in a change of 21% (23% among films), against a bar of 11% and 64% for predicting no change", "least_change_taken_as_resolved": "26%"}, "refractive index": {"bar": "missed, with an error in a change of 4.1% among films, against a bar of 3.5% and 19% for predicting no change", "least_change_taken_as_resolved": "7%"}, "dielectric constant κ": {"bar": "missed, with an error in a change of 37% (45% among films), against a bar of 15% and 90% for predicting no change", "least_change_taken_as_resolved": "57%"}, "Tauc gap": {"bar": "missed, with an error in a change of 23%, against a bar of 9% and 39% for predicting no change", "least_change_taken_as_resolved": "26%"}, "mean bond length": {"bar": "missed, with an error in a change of 2.7% among films, against a bar of 2% and 22% for predicting no change", "least_change_taken_as_resolved": "4%"}, "mean coordination number": {"bar": "missed, with an error in a change of 13% (15% among films), against a bar of 10% and 69% for predicting no change", "least_change_taken_as_resolved": "17%"}}}, "known_limit": "In the comparison with measurements, five of nine films with much La or Zr had a calculated κ of 1.6 to 1.8 times the measured one, though two of LaLuO₃ had a third too little. So a rise in κ that comes from adding either may not be real.", "atoms_in_the_cell": {"Al": 8, "O": 64, "Zr": 26}, "density_g_per_cm3": 5.05, "youngs_modulus_gpa": 154.843, "mean_coordination": 6.059, "mean_bond_length_angstrom": 2.071, "formation_energy_ev_per_atom": -3.556, "static_dielectric_constant": 21.726, "refractive_index": 2.094, "tauc_gap_ev": 5.094, "bulk_modulus_gpa": 126.601, "shear_modulus_gpa": 59.732, "electronic_dielectric_constant": 4.247, "hse06_gap_between_levels_at_gamma_ev": 4.978, "failures": [], "structure_from_the_learned_potential": {"cubic_cell_side_angstrom": 10.589, "positions_angstrom": {"Al": [[1.317, 1.538, 5.659], [9.043, 7.748, 2.397], [7.337, 5.825, 0.778], [5.612, 7.582, 8.049], [5.633, 4.568, 6.381], [0.862, 9.183, 1.705], [10.289, 4.169, 5.84], [3.259, 0.819, 9.88]], "O": [[1.187, 8.347, 0.222], [0.134, 8.367, 3.125], [5.466, 1.274, 6.447], [3.425, 7.586, 1.409], [0.565, 0.761, 7.013], [1.253, 3.288, 5.476], [5.254, 8.179, 9.7], [9.916, 9.597, 8.302], [7.263, 4.853, 9.865], [0.481, 0.683, 4.329], [5.411, 8.953, 6.887], [0.035, 0.144, 1.454], [2.998, 1.206, 6.038], [6.081, 9.314, 1.476], [7.972, 7.545, 0.876], [9.823, 3.957, 0.08], [4.334, 3.625, 5.559], [0.329, 2.711, 1.81], [7.497, 0.025, 8.425], [2.697, 1.842, 0.808], [4.751, 0.642, 2.485], [2.596, 10.059, 8.732], [6.345, 2.098, 0.999], [3.791, 4.464, 2.644], [1.561, 4.864, 0.904], [8.21, 2.409, 9.388], [5.703, 6.015, 1.25], [8.767, 6.703, 3.797], [5.597, 7.351, 4.259], [4.141, 9.615, 4.369], [3.415, 4.388, 7.745], [9.564, 3.255, 7.198], [7.924, 8.61, 5.906], [1.192, 5.446, 3.56], [3.714, 10.013, 0.343], [5.895, 3.529, 7.769], [10.147, 6.519, 1.462], [10.35, 8.486, 5.878], [4.527, 3.816, 0.125], [7.377, 7.89, 8.547], [8.69, 0.628, 6.06], [8.078, 0.064, 0.536], [9.52, 3.971, 4.236], [6.577, 0.148, 4.414], [2.785, 6.301, 9.798], [4.812, 1.478, 9.193], [8.443, 1.805, 2.684], [2.955, 6.154, 5.378], [6.843, 4.655, 5.068], [8.519, 5.939, 6.828], [2.247, 9.906, 2.494], [2.978, 2.22, 3.56], [2.433, 2.147, 8.862], [2.169, 8.542, 5.707], [5.814, 2.576, 3.525], [0.841, 4.735, 8.835], [0.506, 5.763, 6.211], [9.455, 6.418, 9.307], [3.656, 7.482, 7.763], [0.965, 7.558, 8.283], [5.694, 6.315, 6.757], [8.413, 9.393, 3.016], [0.006, 1.584, 9.732], [8.099, 4.696, 2.005]], "Zr": [[3.852, 5.64, 0.96], [1.225, 9.447, 7.398], [7.315, 6.738, 5.145], [6.206, 2.956, 9.711], [7.616, 3.533, 3.549], [4.209, 7.936, 5.595], [1.466, 1.182, 2.54], [0.973, 7.153, 4.77], [7.111, 9.042, 10.293], [4.488, 2.625, 1.832], [10.34, 4.697, 2.28], [2.276, 5.907, 7.61], [9.206, 7.645, 7.651], [9.395, 9.882, 4.688], [4.597, 1.072, 4.618], [0.652, 6.427, 10.3], [9.027, 4.461, 8.804], [6.912, 0.39, 2.412], [3.961, 2.437, 7.49], [6.806, 10.371, 6.558], [3.187, 8.383, 9.829], [2.808, 4.276, 4.401], [1.274, 3.181, 10.198], [9.265, 1.711, 0.698], [9.332, 1.034, 8.051], [4.214, 9.207, 2.278]]}}, "structure_relaxed_by_dft": {"cubic_cell_side_angstrom": 10.59, "positions_angstrom": {"Al": [[1.308, 1.539, 5.673], [9.041, 7.741, 2.399], [7.335, 5.817, 0.773], [5.612, 7.574, 8.061], [5.632, 4.564, 6.383], [0.865, 9.187, 1.705], [10.288, 4.171, 5.834], [3.255, 0.812, 9.875]], "O": [[1.197, 8.344, 0.229], [0.136, 8.375, 3.134], [5.461, 1.263, 6.449], [3.414, 7.576, 1.437], [0.571, 0.769, 7.032], [1.249, 3.287, 5.47], [5.247, 8.162, 9.711], [9.908, 9.594, 8.294], [7.263, 4.856, 9.858], [0.48, 0.686, 4.341], [5.42, 8.945, 6.896], [0.031, 0.147, 1.459], [2.99, 1.208, 6.036], [6.08, 9.313, 1.471], [7.969, 7.532, 0.883], [9.836, 3.992, 0.083], [4.344, 3.614, 5.548], [0.33, 2.716, 1.804], [7.493, 0.053, 8.421], [2.699, 1.834, 0.805], [4.762, 0.644, 2.48], [2.605, 10.06, 8.718], [6.352, 2.111, 1.004], [3.795, 4.461, 2.646], [1.569, 4.867, 0.911], [8.217, 2.425, 9.396], [5.704, 6.011, 1.244], [8.776, 6.704, 3.808], [5.596, 7.336, 4.275], [4.149, 9.619, 4.368], [3.414, 4.384, 7.715], [9.555, 3.26, 7.192], [7.933, 8.608, 5.898], [1.188, 5.441, 3.566], [3.71, 10.01, 0.337], [5.892, 3.517, 7.765], [10.155, 6.531, 1.473], [10.354, 8.482, 5.882], [4.516, 3.813, 0.114], [7.373, 7.903, 8.544], [8.698, 0.618, 6.064], [8.081, 0.068, 0.525], [9.521, 3.972, 4.231], [6.602, 0.149, 4.414], [2.787, 6.298, 9.791], [4.814, 1.47, 9.199], [8.448, 1.806, 2.685], [2.946, 6.159, 5.379], [6.846, 4.654, 5.072], [8.52, 5.934, 6.84], [2.245, 9.92, 2.491], [2.981, 2.217, 3.555], [2.439, 2.151, 8.86], [2.168, 8.55, 5.703], [5.818, 2.577, 3.523], [0.844, 4.735, 8.832], [0.494, 5.764, 6.218], [9.458, 6.433, 9.317], [3.66, 7.483, 7.761], [0.978, 7.568, 8.292], [5.703, 6.304, 6.774], [8.42, 9.392, 2.996], [0.008, 1.593, 9.736], [8.099, 4.699, 2.0]], "Zr": [[3.847, 5.638, 0.957], [1.223, 9.45, 7.385], [7.315, 6.736, 5.154], [6.204, 2.954, 9.709], [7.614, 3.533, 3.548], [4.204, 7.943, 5.607], [1.457, 1.193, 2.551], [0.963, 7.151, 4.767], [7.113, 9.038, 10.298], [4.485, 2.623, 1.829], [10.339, 4.699, 2.274], [2.269, 5.9, 7.613], [9.215, 7.649, 7.661], [9.388, 9.878, 4.68], [4.6, 1.078, 4.616], [0.653, 6.423, 10.304], [9.025, 4.474, 8.796], [6.913, 0.391, 2.412], [3.959, 2.427, 7.487], [6.808, 10.369, 6.557], [3.183, 8.384, 9.815], [2.812, 4.282, 4.402], [1.282, 3.177, 10.203], [9.258, 1.713, 0.703], [9.327, 1.043, 8.057], [4.206, 9.216, 2.272]]}}, "run_times": ["melt and quench on the learned potential PET-MAD-S 1.6 (with VASP's single points, to correct its pressure), 6 runs (98 atoms): 3,618 to 10,490 s each on 4 vCPUs (AMD EPYC, Intel Xeon).", "r²SCAN+rVV10 relaxation in VASP, 6 runs (98 atoms): 226 to 1,088 s each on 16 vCPUs (AMD EPYC, Intel Xeon).", "r²SCAN response to a field in VASP, 4 runs (98 atoms): 943 to 1,589 s each on 16 vCPUs (AMD EPYC, Intel Xeon).", "r²SCAN+rVV10 force constants in VASP, 4 runs (98 atoms): 369 to 533 s each on 16 vCPUs (Intel Xeon).", "r²SCAN+rVV10 elastic constants in VASP, 6 runs (98 atoms): 592 to 1,111 s each on 16 vCPUs (AMD EPYC, Intel Xeon).", "HSE06 levels in VASP, 4 runs (98 atoms): 139 to 273 s each on 16 vCPUs (AMD EPYC, Intel Xeon).", "r²SCAN optical spectrum in VASP, 4 runs (98 atoms): 557 to 1,807 s each on 16 vCPUs (AMD EPYC, Intel Xeon)."]}